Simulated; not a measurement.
{"formula": "SrWF6", "space_group": "P-1", "property": "Bader charges", "method": {"name": "r²SCAN+U (U = 3 eV on W), with Bader's analysis of the density", "program": "our DFT code", "known_error": "In our tests on over 100 crystals, our DFT code's and VASP's mean charges of an element differed by 0.01 e in the median, and by about 0.3 e at most, in perchlorates, where our DFT code's match a calculation with all the electrons."}, "notes": ["A Bader charge is not an oxidation state: in a salt it's usually smaller, and in an alloy it also counts how the atoms share the space.", "Our own script averages the atoms' charges, and gives any maximum of the density on a bond between two like atoms of a non-metal or metalloid to those atoms.", "The values leave out spin–orbit coupling.", "The remaining notes are on the crystal's structure and ground state.", "The gap in r²SCAN+U may be too narrow, but a U on Mo or W can also open a gap in a crystal that is really a metal.", "The magnetic orders were compared without spin–orbit coupling, which is strong on W, and can change which is lowest.", "r²SCAN+U can choose the wrong magnetic order, or give one to a crystal that really has none."], "caution": "The crystal's structure or ground state is in some doubt; see the notes after the results.", "structure": {"cell": {"a": 4.486, "b": 5.616, "c": 5.442, "alpha": 74.09, "beta": 81.01, "gamma": 71.07}, "sites": [["Sr", "1a", 0, 0, 0], ["W", "1h", 0.5, 0.5, 0.5], ["F", "2i", 0.2078, 0.7583, 0.671], ["F", "2i", 0.182, 0.5472, 0.2699], ["F", "2i", 0.4534, 0.1815, 0.7776]], "relaxed_in": "r²SCAN+U (U = 3 eV on W)", "starting_structure": "a calculated one from the Alexandria database"}, "values": {"mean_charges_e": {"Sr": 1.77, "W": 2.75, "F": -0.75}, "mean_basin_volumes_Å3": {"Sr": 17.2, "W": 11.5, "F": 15.8}}, "ground_state": {"method": "r²SCAN+U", "program": "our DFT code", "energy_above_hull_meV_per_atom": 0, "magnetic_order": "antiferromagnetic"}, "notes_on_the_results": {"notes": ["The remaining notes are on the crystal's structure and ground state.", "The crystal's relaxation moved far from the starting structure."]}, "run_times": {"this_property": ["Our DFT code, r²SCAN+U single point with Bader charges (16 atoms, 180 k-points, spin-polarised): 52 s on 16 vCPUs (AMD EPYC)."]}}